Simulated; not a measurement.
{"formula": "MgZr3Pd12", "space_group": "P4/mmm", "property": "optical response and colour of a metal", "method": {"name": "r²SCAN", "program": "dft", "known_error": "In our tests on 21 metals, its reflectance near 633 nm missed the measured one by 4 percentage points in the median, but by 19 to 28 in copper, TiN and AuAl₂, and in an earlier test by 38 in VN."}, "notes": ["The spectrum is that of independent particles, without local fields or spin–orbit coupling. The free electrons' damping isn't calculated, but taken as 0.1 eV. The transitions between bands are smeared by 0.1 eV, and their lifetimes, which would smooth peaks and dips, are left out.", "A reflectance is a flat surface's at normal incidence, and the colour is that of its mirror reflection in daylight. They and ε are means over polarisations. The film is free-standing and has that mean ε, and the sunlight is AM1.5G. The sphere is far smaller than the wavelength, and a value for a range is a mean over photon energy.", "The lowest plasmon is taken as the first energy at which ε₁ rises through zero with an ε₂ under 2, or under 5 if that zero is sharp. The strongest peak of energy loss can lie far higher. Over 8 eV ε₁ often grazes zero, so the plasmon can be many eV wide, and another zero could have counted. Its energy hasn't been tested against measurement."], "values": {"unscreened_plasma_energy_of_free_electrons_eV": 3.46, "least_unscreened_plasma_energy_over_polarisations_eV": 2.7, "polarisation_of_plasmon_and_onset": "across c", "lowest_plasmon_eV": 9.09, "interband_onset_eV": null, "reflectance_percent": {"450 nm": 64, "550 nm": 64, "633 nm": 61, "650 nm": 60}, "permittivity_at_633_nm": {"ε1": 24, "ε2": 42}, "interband_ε2": {"0.5 eV": 38, "0.75 eV": 15, "1 eV": 5.4, "1.25 eV": 7.3, "1.5 eV": 18, "2 eV": 43, "3 eV": 17, "5 eV": 8.3}, "colour_CIELAB": {"L*": 84, "a*": -3, "b*": 0, "C*": 3}, "sunlight_absorbed_by_an_opaque_piece_percent": 44, "daylight_through_a_10_nm_film_percent": 9, "width_of_hyperbolic_range_eV": 0.0, "absorption_of_a_small_sphere_in_water_um2_per_um3": {"400 to 700 nm": 9.0, "700 to 1350 nm": 2.0}, "mean_interband_ε2_from_800_to_2500_nm": 14}, "structure": {"cell": {"a": 3.99, "c": 15.9}, "sites": [["Mg", "1a", 0, 0, 0], ["Zr", "1b", 0, 0, 0.5], ["Zr", "2g", 0, 0, 0.2433], ["Pd", "1c", 0.5, 0.5, 0], ["Pd", "1d", 0.5, 0.5, 0.5], ["Pd", "2h", 0.5, 0.5, 0.2505], ["Pd", "4i", 0, 0.5, 0.125], ["Pd", "4i", 0, 0.5, 0.3752]], "relaxed_in": "r²SCAN", "starting_structure": "a calculated one from the Alexandria database"}, "ground_state": {"method": "r²SCAN", "program": "dft", "energy_above_hull_meV_per_atom": 0, "magnetic_order": "none"}, "notes_on_the_results": {"notes": ["The free electrons' plasma energy is 3.46 eV (3.8 across c and 2.7 along c). The plasmon is given for light polarised across c, where the crystal conducts best. That polarisation's ε₁ first rises through zero at 0.82 eV, but with an ε₂ of 10 that is too damped to count as a plasmon. The lowest zero that is sharp, or has little loss, is the plasmon at 9.09 eV.", "Up to 8 eV, the mean ε₂ of the transitions between bands has local peaks of 40 at 0.5 eV and 44 at 2.1 eV. For light polarised across c, the ε₂ of the transitions between bands is already over 1 at 0.3 eV, the lowest energy that is looked at, so no onset is given. A clear window, in which it stays under 1 just above the plasmon, is looked for only where the plasmon lies under 5 eV.", "At 633 nm, depending on the polarisation, it reflects 62% across c and 59% along c, a contrast of 2 points by the unrounded values.", "Between 0.5 and 5 eV, a small sphere of it in water absorbs with its most prominent peak at 0.84 eV, where its cross-section for each volume is 7.0 μm² per μm³ and ε is 1.2 + 9.8i for the polarisation that absorbs most. By 5 eV that cross-section has risen further, to 64. The sphere's plasmon needs ε₁ near −3.5 and a small ε₂.", "From 0.32 eV to 0.50 eV, ε₁ is negative for one polarisation and positive for another, and that is the widest of several such stretches. But to count as hyperbolic it has to be larger in size than ε₂ in both, and no such range is 0.05 eV wide. Within that stretch it comes nearest at 0.40 eV, where ε is −47 + 42i across c and 24 + 63i along c."]}, "run_times": {"this_property": ["r²SCAN single point with independent-particle optics (16 atoms, 256 k-points, 128-point k-mesh for the optics, 284 bands, k·p interpolation between the k-points): 3.1 min on 4 vCPUs (AMD EPYC)."]}}